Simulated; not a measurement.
{"formula": "La2CuMnO6", "space_group": "C2/m", "property": "altermagnetism and spin splitting", "method": {"name": "r²SCAN+U (U = 3 eV on Cu and 1.7 eV on Mn)", "program": "dft", "known_error": "Its classing of a given order agreed with a second analysis for all 137 antiferromagnets in our tests, so it is as sure as the calculated order and structure."}, "notes": ["In the calculated order, spins are parallel out to 3.82 Å, and opposed in all of the Cu–Mn pairs at 4.04 Å and in none of the Cu–Cu pairs at 5.37 Å. The real crystal's pattern can be another.", "The remaining notes are on the crystal's structure and ground state.", "In our tests on ten oxides and oxychlorides of divalent Cu, the gap in r²SCAN with a U missed measured ones by 0.4 eV on average, and was from 1.0 too narrow to 0.4 too wide.", "r²SCAN+U can choose the wrong magnetic order, or give one to a crystal that really has none.", "Where Cu is beyond divalent, the gap and the moments can be false: r²SCAN with a U gave both to LaCuO₃, whose films are paramagnetic metals (Wang et al., arXiv:2504.07369, 2025).", "With a U, an order of the d orbitals can distort a crystal far more than it really does."], "values": {"is_altermagnet": false, "largest_spin_moment_within_a_sphere_μB": 2.67}, "structure": {"cell": {"a": 9.734, "b": 5.372, "c": 5.44, "beta": 123.82}, "sites": [["La", "4i", 0.251, 0, 0.76], ["Cu", "2a", 0, 0, 0], ["Mn", "2d", 0, 0.5, 0.5], ["O", "4i", 0.2715, 0, 0.3453], ["O", "8j", 0.0423, 0.253, 0.7875]], "relaxed_in": "r²SCAN+U (U = 3 eV on Cu and 1.7 eV on Mn)", "starting_structure": "a calculated one from the Alexandria database"}, "ground_state": {"method": "r²SCAN+U", "program": "dft", "energy_above_hull_meV_per_atom": 0, "magnetic_order": "antiferromagnetic"}, "notes_on_the_results": {"notes": ["It isn't an altermagnet, since a translation takes one spin's atoms to the other's, which makes the two spins' bands the same at every k-point. None of the orders that were searched is one.", "The remaining notes are on the crystal's structure and ground state.", "The crystal's relaxation began in space group R-3 with 10 atoms in the primitive cell, and didn't keep that symmetry."]}}